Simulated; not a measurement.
{"formula": "La3NiCu", "space_group": "C2/m", "property": "orbital make-up of the electronic states", "method": {"name": "r²SCAN, with Löwdin's projections of the states", "program": "our DFT code", "known_error": "In our tests on 61 crystals, our DFT code and VASP agreed within 0.05 eV on a centre and 1 point on a share nine times in ten, but another choice of orbitals often changes a share by 10 to 60% of itself, and typically moves a centre by 0.1 eV, or by 0.3 for an early metal's d and 0.7 for a metal's p."}, "notes": ["Our DFT code projects the states on free atoms' orbitals, made orthogonal by Löwdin's method, and our own script averages over energy, so counts and shares are approximate.", "A shell's centre is the mean energy of the middle 80% of its filled states, over all its element's atoms, and its marks are the means around their 10% and 90% points. Its count includes its share of the bonds, so a formally empty shell has one too.", "Energies are from the Fermi level, and states are counted down to −12 eV, or −17 for La 5d. A shell may have gaps between its marks, so its centre is a mean and needn't be a level. Weight in a distant band can pull a mark far out, and the centre too.", "Densities of states are of both spins, and are converged to about 5%, except beside narrow peaks and in dips. Those at the Fermi level are averaged over about 0.1 eV, so beside a steep edge they take in its tail.", "The rest of the states lies in shells that aren't named, such as most elements' outer s, or in no orbital, as between the atoms. Most metals' empty p shells aren't projected on, so their neighbours' counts and shares take in part of that weight.", "The d shell of La is wide enough to take in part of the neighbours' states, so its weight in the filled states and at the Fermi level can be too high.", "The f shell of La is empty in the free atom, so its count is mixed in from other states, and its weight in the filled states and at the Fermi level depends much on the projection."], "caution": "The crystal's structure or ground state is in some doubt; see the notes after the results.", "values": {"filled_shells": {"La 5d": {"electrons_per_atom": 2.4, "centre_eV": -1.49, "lower_mark_eV": -3.5, "upper_mark_eV": -0.2}, "La 4f": {"electrons_per_atom": 0.1, "centre_eV": -1.33, "lower_mark_eV": -3.1, "upper_mark_eV": -0.2}, "Ni 3d": {"electrons_per_atom": 8.8, "centre_eV": -2.04, "lower_mark_eV": -2.6, "upper_mark_eV": -1.4}, "Cu 3d": {"electrons_per_atom": 9.7, "centre_eV": -3.32, "lower_mark_eV": -3.7, "upper_mark_eV": -2.8}}, "states_at_the_fermi_level_per_eV_per_atom": 0.95, "mean_states_per_eV_per_atom_in_ranges_from_the_fermi_level": {"−1.5 to 0 eV": 0.85, "−0.3 to 0 eV": 0.99, "0 to 0.3 eV": 1.06, "0 to 1.5 eV": 1.27}, "shares_at_the_fermi_level_percent": {"La 5d": 69, "La 4f": 7, "Ni 3d": 7, "Cu 3d": 2, "the rest": 16}, "states_at_the_fermi_level_per_eV_per_atom_of_its_element": {"La 5d": 1.1, "La 4f": 0.11, "Ni 3d": 0.31, "Cu 3d": 0.079}}, "structure": {"cell": {"a": 11.017, "b": 6.771, "c": 7.788, "beta": 111.18}, "sites": [["La", "4i", 0.0078, 0, 0.2382], ["La", "4i", 0.3128, 0, 0.1461], ["La", "4i", 0.3145, 0, 0.6703], ["Ni", "4g", 0, 0.3096, 0], ["Cu", "4h", 0, 0.314, 0.5]], "relaxed_in": "r²SCAN", "starting_structure": "a calculated one from the Alexandria database"}, "ground_state": {"method": "r²SCAN", "program": "our DFT code", "energy_above_hull_meV_per_atom": 47, "magnetic_order": "ferromagnetic", "kind_of_order_is_decided_in_this_method": false}, "notes_on_the_results": {"notes": ["Within 1.5 eV of the Fermi level the density of states, per eV and atom and averaged over about 0.1 eV, is highest (1.73) at +1.20 eV. Within 1.5 eV of the Fermi level it is lowest (0.69) at −1.20 eV.", "The remaining notes are on the crystal's structure and ground state.", "The magnetic order is undecided, since the lowest states are too close to rank with confidence. DFT often gives a metal weak moments that the real one lacks, so this one's may not be real."]}, "run_times": {"this_property": ["Our DFT code, r²SCAN single point with density of states (10 atoms, 245 k-points, 1,296-point k-mesh for the density of states, spin-polarised): 4.2 min on 16 vCPUs (AMD EPYC)."]}}